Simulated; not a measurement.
{"formula": "CuMnGaS4", "space_group": "P4_122", "property": "refractive index and optical absorption", "method": {"name": "r²SCAN by independent particles, moved to HSE06's gap, without excitons, local fields, phonons or spin–orbit coupling", "program": "dft", "known_error": "We have no test on magnets, and in our tests on 54 other crystals with direct gaps over 1.2 eV, it missed the refractive index measured below the gap by 3% on average."}, "notes": ["In a magnet one shift for all transitions is crude, and those within an ion's own shell, which colour many such crystals, are missing.", "HSE06 can hold up moments and open a false gap in a compound that is really a metal, as many with one d electron or a mixed valence are.", "The onsets share the error of HSE06's gap. In our tests on 44 magnetic insulators of 3d metals, HSE06 missed the measured gap, mostly an edge of absorption, by 0.7 eV on average, and was usually too wide.", "The remaining notes are on the crystal's structure and ground state.", "r²SCAN can choose the wrong magnetic order, or give one to a crystal that really has none."], "caution": "The crystal's structure or ground state is in some doubt; see the notes after the results.", "structure": {"cell": {"a": 7.012, "c": 9.856}, "sites": [["Cu", "4c", 0.2487, 0.2487, 0.375], ["Mn", "4a", 0, 0.2438, 0], ["Ga", "4b", 0.5, 0.2525, 0], ["S", "8d", 0.0108, 0.2427, 0.7611], ["S", "8d", 0.2411, 0.4818, 0.9972]], "relaxed_in": "r²SCAN", "starting_structure": "a calculated one from the Open Quantum Materials Database"}, "values": {"refractive_index_at_long_wavelengths": 3.82, "electronic_permittivity": 14.6, "refractive_index_at_589_nm": 3.24, "refractive_index_at_589_nm_by_polarisation": {"across c": 3.27, "along c": 3.18}, "birefringence_at_long_wavelengths": 0.085, "birefringence_at_589_nm": 0.086, "abbe_number": null, "onset_of_direct_absorption_at_1_per_μm_eV": 1.04, "onset_above_band_gap_eV": 0.3, "onset_of_direct_absorption_at_10_per_μm_eV": 1.28, "direct_absorption_at_589_nm_per_μm": 52, "efficiency_of_an_ideal_solar_cell_0.5_μm_thick_by_direct_absorption_percent": 19.6}, "ground_state": {"method": "r²SCAN", "program": "dft", "energy_above_hull_meV_per_atom": 36, "magnetic_order": "antiferromagnetic"}, "notes_on_the_results": {"notes": ["Every transition is moved up by 0.37 eV, which makes the least direct gap 0.96 eV, as in HSE06. The band gap in HSE06 is 0.74 eV, and without phonons nothing is absorbed between the two.", "The transition across r²SCAN's least direct gap is forbidden or nearly so: its Kane energy 2|p|²/m is under 0.01 eV. The first transition at that point whose mean Kane energy is 1 eV or more lies 0.99 eV higher.", "The polarisations' onsets lie close together: their spread, from where one reaches 1 per μm to where all do, is 0.06 eV.", "Up to 8 eV, the mean ε₂, smoothed by 0.1 eV, has peaks of 19 at 1.8 eV and 7.3 at 6.8 eV.", "Light of 589 nm lies above the direct gap, so the index there is the real part of a complex one, which we haven't tested and which can change fast with the wavelength. The mean index doesn't rise from 656 nm to 486, where it is 3.95 and 2.78, so it has no Abbe number.", "Sunlight (AM1.5G) offers 58.6 mA/cm² above the band gap of 0.74 eV, of which a film 500 nm thick on a mirror, with no reflection at its front, absorbs 47.0 by direct transitions. With only the radiative loss of a perfect absorber with that gap, a film's efficiency would be 19.6%.", "The remaining notes are on the crystal's structure and ground state.", "Without a U, the gap in r²SCAN of a compound with moments on an open d shell can be several times too narrow."]}, "run_times": {"this_property": ["HSE06 single point with band energies, 2 runs (56 atoms, 4 k-points, bands at 5 k-points, spin-polarised): 98 s to 1.9 min each on 32 vCPUs (AMD EPYC).", "PBEsol+U single point, 6 runs (56 atoms, 4 k-points, spin-polarised): 25 to 42 s each on 4 vCPUs (AMD EPYC), summing to 3.5 min.", "PBEsol+U search for the lowest filling of the orbitals (56 atoms, 4 k-points, spin-polarised, light settings): 2.6 min on 4 vCPUs (AMD EPYC).", "r²SCAN single point with independent-particle optics (56 atoms, 48 k-points, 12-point k-mesh for the optics, 517 bands, k·p interpolation between the k-points, spin-polarised): 3.1 min on 16 vCPUs (AMD EPYC).", "r²SCAN single point with independent-particle optics (56 atoms, 48 k-points, 1 k-point for the optics, 115 empty bands, spin-polarised): 6.5 min on 16 vCPUs (AMD EPYC).", "Together these used 4.9 vCPU-hours."]}}